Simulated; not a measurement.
{"property": "core-level binding energies and their shifts (XPS)", "surface": "amorphous HfO₂ with 6.7 F per nm²", "species": "H2O2 (hydrogen peroxide), adsorbed whole. 2 of its O are each bonded to 1 Hf of the surface. It donates 1 hydrogen bond. Within the slab 1 Hf–F bond opened.", "structure_from": "r²SCAN+rVV10 in our DFT code relaxed it, after a search with a learned potential. It's the lowest structure found in which the adsorbate stays whole, and its reactions, which may lead lower, weren't searched for. In that functional it lies at -1.33 eV from the clean slab and the free adsorbate.", "series": ["Core levels after adsorption of oxidants on amorphous HfO₂ with 6.7 F per nm², changing the oxidant"], "slab": "The slab was cut from a glass that the learned potential PET-MAD-S 1.6 quenched from the melt, and that r²SCAN+rVV10 relaxed to zero stress. Its lower part is held, and carries three split water molecules. That potential placed the water, and annealed the slab, and r²SCAN+rVV10 then chose among several forms. The top's F atoms took the places of the hydroxyls from four split water molecules. Here its cell has 57 O, 28 Hf, 8 F and 8 H in all, on 1.19 nm², which makes 0.84 of the added species per nm². This is one patch of 1.2 nm² of one glass, whose sites differ from each other and from other patches'. The clean face is metastable, as a rearranged form of a slab of 97 atoms lies about 0.3 eV lower in r²SCAN+rVV10.", "definition": "A binding energy is the energy that takes one electron out of that atom's core shell, with the other electrons relaxed and the nuclei held, as in the main line of an X-ray photoelectron spectrum (XPS). It counts from the clean face's vacuum level, with the substrate's own lines held where they are on the clean face, as spectra are aligned in practice. A measured spectrum counts from the sample's Fermi level, and so lies several eV lower, so it's the distances between the lines here, the substrate's included, that compare with one. A shift is this line less the other, so that a positive one is a higher binding energy. Its initial-state part is the change in the depth of the shell's Kohn–Sham level without a hole, and its final-state part is the rest, which is negative where the hole is better screened. Satellites, multiplets and vibrations are left out.", "method": "Plane-wave PAW DFT in VASP 6.6.1, in r²SCAN, HSE06 and PBEsol, all on that one structure, with a cutoff of 450 eV, real-space projectors, Gaussian smearing of 0.05 eV, the Γ point, and the Coulomb kernel cut off across the vacuum. The PAW files are O, Hf_sv_GW, F and H. Each energy is the difference of two self-consistent total energies, with and without the hole (ΔSCF). The hole is spherical and has no spin, and the rest of the core is frozen. The runs have no spin. The electron leaves the slab. Our own classical correction turns the thin slab, with a hole in every cell, into a thick solid with one hole. It treats the hole as a charge in a layered dielectric (after Komsa and Pasquarello, Phys. Rev. Lett. 110, 095505, 2013), whose permittivity is the slab's own answer to a field in r²SCAN. With a hole the bands' fillings are held, with few or no empty bands, so VASP's warnings of too few bands and of their order are expected. The energy is minimised until a step gains under 3 meV, or for at most 16 steps (twice, if those still gain over 30), in PBEsol from the ground state's orbitals, and then in each other functional from the last one's. That aims at the state which grows out of the ground state, though where the hole pulls an empty level down, electrons can drift into it. Charges are Bader's, from critic2, and count the hole's own. They're only a rough guide to a shift, since a hole makes its atom's basin swell, and the border between two atoms of one element moves easily. So a species' gain of Bader electrons overstates what the hole draws from the slab, most of all where its atom is bonded to the surface. A bond here is a distance within about 0.4 Å of the sum of two covalent radii.", "scale": "The calculation gives only differences, so each functional is made to match one measured line of each element, which no shift depends on: O 1s at 539.9 eV in H2O gas (as given by Ozaki et al., 2016); Hf 4f7/2 at 14.2 eV from the Fermi level in hafnium (as given by the X-Ray Data Booklet), with HSE06 made to match r²SCAN on HfCl4 gas instead; F 1s at 694.31 eV in HF gas (as given by Beach, 1985). ", "known_errors": "Our lab check was on OH, water and small molecules on oxides, half of them on TiO₂. r²SCAN missed 14 measured shifts between two lines of one element in one sample by 0.30 eV on average, or 11% of their mean size (HSE06 by 0.31 eV and PBEsol by 0.29 eV), and by 1.1 at most, and had the right sign in 14 of the 14 of 0.2 eV or more. It missed 4 distances between lines of unlike elements by 0.34 eV on average, or 0.16% (HSE06 by 0.26 eV and PBEsol by 0.53 eV), and by 0.5 at most. That met our own marks. It had no case like this one, with such a species on this sort of substrate, so these values' errors may be larger. A transition metal's own line in a compound is less sure: r²SCAN missed 6 measured shifts of Ti, Cr, Fe and Co between gases by 0.45 eV on average, or 18% (HSE06 by 0.30 eV). The scale of Hf is set in a metallic crystal, and carries over to other materials less well. On such scales r²SCAN's binding energies of gases were off from measurements by -0.1 to +0.1 eV for Sn, -1.2 to -0.3 eV for Ti, -1.1 to -0.3 eV for Cr, +0.3 to +0.4 eV for Fe and +0.2 to +0.9 eV for Co (at most 0.3%), and no other element was tested. A distance between such a line and another element's has that error too, and shifts between like compounds should be surer. On the molecules by which we chose the PAW files, r²SCAN's shifts differed on average from those of all-electron PySCF, whose whole core relaxes, by 0.03 eV for O (2%; 8 molecules; 0.05 eV in the final-state part alone), 0.04 eV for Hf (2%; 3 molecules; 0.25 eV in the final-state part alone) and 0.03 eV for F (3%; 8 molecules; 0.01 eV in the final-state part alone). In tests on a few insulators and semiconductors, a line moved by 0.03 eV on average and 0.16 at most with the holes twice as far apart, at the same coverage (21 holes, in PBEsol); by 0.03 eV on average and 0.10 at most with a thicker slab (9 holes, in PBEsol); by 0.01 eV on average and 0.08 at most with a finer k-mesh (15 holes, in PBEsol); by 0.03 eV on average and 0.13 at most with a cutoff of 600 eV and exact projectors (9 holes, in r²SCAN). Between our thin slabs of one compound, the distance of the substrate's own lines from each other varies by up to about 0.4 eV (0.7 in SrTiO₃). No shift of a surface species from a free molecule was checked against measurements, and such a one also has the error of the face's vacuum level. The lines are for this coverage, and include the field of the species in the other cells. In three PBEsol tests outside metals, a quarter of the coverage moved a line by 0.14 to 0.37 eV, or 14 to 27% of the species' change to the vacuum level. A line also depends on its structure: bonds 0.02 Å shorter moved one molecule's Hf 4f by 0.22 eV.", "substrate": {"about": "Its own lines are of a hole on one atom near the clean slab's middle, which is only 7 Å under its outermost atoms, moved by their initial-state shifts to the mean of that element's atoms there.", "binding_energy_eV": {"Hf 4f7/2": {"r²SCAN": 21.88, "HSE06": 21.89, "PBEsol": 21.55}, "O 1s": {"r²SCAN": 535.63, "HSE06": 535.63, "PBEsol": 535.78}}, "standard_deviation_of_those_atoms'_levels_in_r²SCAN_eV": {"Hf": 0.26, "O": 0.31}, "electronic_permittivity_in_the_slab's_middle_in_r²SCAN": 4.3, "change_of_the_vacuum_level_from_the_clean_face's_in_r²SCAN_eV": -0.44}, "lines": [{"line": "O 1s", "atom": "O1", "which_is": "O in H2O2, bonded to H and O, and to Hf of the surface", "atoms_like_it_with_itself": 2, "bond_lengths_ang": {"H": [1.0], "O": [1.45], "surface Hf": [2.45]}, "hydrogen_bonds": ["donated to F, 1.64 Å from the H"], "height_over_the_clean_face's_outermost_heavy_atom_ang": -1.3, "rerun": "So r²SCAN and HSE06 were run again from r²SCAN's own ground state, which stops sooner, with less of that transfer, and those are the values here. Where a transfer is real, the first value may be the better one. PBEsol's correction for the images takes the new dipole too. At first r²SCAN gave 540.42 eV.", "doubt": "Its energy was slow to settle, probably as electrons drifted into a level that the hole pulls down. So every functional's value may include some or all of that transfer, and a measured line may be split, or lie higher. ", "binding_energy_eV": {"r²SCAN": 540.73, "HSE06": 540.92, "PBEsol": 540.58}, "shifts": [{"from": "the substrate's own line", "eV": {"r²SCAN": 5.1, "HSE06": 5.29, "PBEsol": 4.8}, "initial-state_part_in_r²SCAN_eV": 3.76, "final-state_part_in_r²SCAN_eV": 1.34}, {"from": "free H2O2's O bonded to H and O", "eV": {"r²SCAN": -0.15, "HSE06": 0.03, "PBEsol": -0.39}, "initial-state_part_in_r²SCAN_eV": 2.18, "final-state_part_in_r²SCAN_eV": -2.33}], "in_r²SCAN": {"bader_charge_without_and_with_the_hole_e": [-0.7, -0.45], "species'_gain_of_bader_electrons_with_the_hole": 0.38, "range_of_the_like_atoms'_initial-state_shifts_from_this_one_eV": [0.0, 0.23], "correction_for_the_hole's_images_already_included_eV": 2.6}}, {"line": "Hf 4f7/2", "atom": "Hf2", "which_is": "surface Hf bonded to 5 F and O, and to O of the species", "atoms_like_it_with_itself": 1, "bond_lengths_ang": {"F": [1.92, 2.08, 2.09, 2.11, 2.15], "O": [1.98], "species O": [2.51]}, "height_over_the_clean_face's_outermost_heavy_atom_ang": -1.8, "binding_energy_eV": {"r²SCAN": 23.33, "HSE06": 23.41, "PBEsol": 22.89}, "shifts": [{"from": "the substrate's own line", "eV": {"r²SCAN": 1.45, "HSE06": 1.53, "PBEsol": 1.34}, "initial-state_part_in_r²SCAN_eV": 0.81, "final-state_part_in_r²SCAN_eV": 0.64}], "in_r²SCAN": {"bader_charge_without_and_with_the_hole_e": [2.75, 2.95], "correction_for_the_hole's_images_already_included_eV": 2.56}}, {"line": "F 1s", "atom": "F3", "which_is": "surface F bonded to Hf", "atoms_like_it_with_itself": 1, "bond_lengths_ang": {"Hf": [2.01]}, "hydrogen_bonds": ["accepted from O, 1.64 Å from the H"], "height_over_the_clean_face's_outermost_heavy_atom_ang": -1.7, "binding_energy_eV": {"r²SCAN": 690.98, "HSE06": 690.94, "PBEsol": 690.95}, "in_r²SCAN": {"bader_charge_without_and_with_the_hole_e": [-0.76, 0.01], "correction_for_the_hole's_images_already_included_eV": 2.53}}, {"line": "Hf 4f7/2", "atom": "Hf4", "which_is": "surface Hf bonded to 4 O and 2 F, and to O of the species", "atoms_like_it_with_itself": 1, "bond_lengths_ang": {"O": [1.99, 2.05, 2.13, 2.16], "F": [2.09, 2.13], "species O": [2.45]}, "height_over_the_clean_face's_outermost_heavy_atom_ang": -3.3, "binding_energy_eV": {"r²SCAN": 22.71, "HSE06": 22.75, "PBEsol": 22.32}, "shifts": [{"from": "the substrate's own line", "eV": {"r²SCAN": 0.83, "HSE06": 0.86, "PBEsol": 0.77}, "initial-state_part_in_r²SCAN_eV": 0.65, "final-state_part_in_r²SCAN_eV": 0.18}], "in_r²SCAN": {"bader_charge_without_and_with_the_hole_e": [2.68, 2.84], "correction_for_the_hole's_images_already_included_eV": 2.33}}, {"line": "Hf 4f7/2", "atom": "Hf5", "which_is": "surface Hf bonded to 3 O and 3 F", "atoms_like_it_with_itself": 1, "bond_lengths_ang": {"O": [1.91, 2.03, 2.04], "F": [2.14, 2.15, 2.25]}, "height_over_the_clean_face's_outermost_heavy_atom_ang": -2.7, "binding_energy_eV": {"r²SCAN": 22.76, "HSE06": 22.8, "PBEsol": 22.38}, "shifts": [{"from": "the substrate's own line", "eV": {"r²SCAN": 0.87, "HSE06": 0.92, "PBEsol": 0.83}, "initial-state_part_in_r²SCAN_eV": 0.62, "final-state_part_in_r²SCAN_eV": 0.25}], "in_r²SCAN": {"bader_charge_without_and_with_the_hole_e": [2.67, 2.83], "correction_for_the_hole's_images_already_included_eV": 2.35}}], "agreement_of_the_functionals": {"shifts_whose_sign_they_agree_on": 4, "shifts_whose_sign_they_disagree_on": 0, "other_shifts_within_0.1_eV_of_zero_in_one_or_more": 1, "their_mean_span": "0.26 eV, or 15% of the shifts' mean size"}, "clean_face's_top_atoms'_binding_energies_in_r²SCAN_eV": ["F bonded to 2 Hf, 1.6 Å deep: 691.22", "Hf bonded to 5 O and F, 3.2 Å deep: 22.53", "O bonded to 3 Hf, 2.7 Å deep: 535.73", "F bonded to Hf, 0.0 Å deep: 690.53", "Hf bonded to 6 O and F, 3.5 Å deep: 22.35", "Hf bonded to 5 F and O, 1.8 Å deep: 23.44", "Hf bonded to 3 O and 4 F, 2.7 Å deep: 22.87", "Hf bonded to 4 O and 2 F, 3.4 Å deep: 22.77"], "structure": {"about": "In Å, with z along the outward normal. The atoms with lines are numbered, and the rest of the species and the slab's nearest atoms follow.", "cell_ang": [[11.045, 0.0, 0.0], [-0.301, 10.819, 0.0], [0.0, 0.0, 23.0]], "atoms": ["O1 0.00 0.00 0.00", "Hf2 -2.38 -2.33 -0.49", "F3 -0.03 -8.25 -0.45", "Hf4 0.46 -1.25 -2.05", "Hf5 -2.46 -6.20 -1.43", "O -1.22 -0.42 0.66", "H -0.89 -0.72 1.52", "H -0.19 0.97 -0.15", "O -3.24 -5.11 -2.80", "F -2.72 -2.52 1.38", "O -3.75 -2.72 -1.87", "O -0.11 -1.05 -3.95", "Hf 0.85 -7.69 -2.17", "O -0.57 -6.05 -2.13", "O -2.56 -7.73 -2.77", "O 2.47 -1.04 -1.72", "F -1.64 -0.92 -1.82", "F -0.29 -2.52 -0.57", "F -1.92 -4.36 -0.45", "O 1.29 -3.14 -2.59", "F -3.62 -7.82 -0.66", "F -3.86 -0.78 -0.26", "O 0.89 0.82 -2.46", "F -4.24 -5.22 -0.46", "O -5.45 -6.70 -2.31", "Hf -5.12 -4.52 -2.20", "Hf 3.26 -2.73 -2.75", "O -1.25 -3.53 -3.68", "Hf 0.39 0.82 -4.60", "O 2.86 -8.17 -1.99", "Hf -4.48 -8.58 -2.57", "Hf -5.10 -1.02 -1.92"]}, "run_times": ["the ground state of a slab in VASP, in PBEsol and then r²SCAN and then HSE06, with its answer to a field (101 atoms): 1,867 s on 16 vCPUs (AMD EPYC).", "a core hole of a slab in VASP, in PBEsol and then r²SCAN and then HSE06, 5 runs (101 atoms): 932 to 1,461 s each on 16 vCPUs (AMD EPYC, Intel Xeon).", "a core hole of a slab in VASP, in r²SCAN and then HSE06 (101 atoms): 1,648 s on 16 vCPUs (AMD EPYC)."]}